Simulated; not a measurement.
{"formula": "Y2Cu2P3", "space_group": "C2/m", "property": "orbital make-up of the electronic states", "method": {"name": "r²SCAN, with Löwdin's projections of the states", "program": "our DFT code", "known_error": "In our tests on 61 crystals, our DFT code and VASP agreed within 0.05 eV on a centre and 1 point on a share nine times in ten, but another choice of orbitals often changes a share by 10 to 60% of itself, and typically moves a centre by 0.1 eV, or by 0.3 for an early metal's d and 0.7 for a metal's p."}, "notes": ["Our DFT code projects the states on free atoms' orbitals, made orthogonal by Löwdin's method, and our own script averages over energy, so counts and shares are approximate.", "A shell's centre is the mean energy of the middle 80% of its filled states, over all its element's atoms, and its marks are the means around their 10% and 90% points. Its count includes its share of the bonds, so a formally empty shell has one too.", "Energies are from the Fermi level, and states are counted down to −12 eV, or −17 for Y 4d and P 3p. A shell may have gaps between its marks, so its centre is a mean and needn't be a level. Weight in a distant band can pull a mark far out, and the centre too.", "Densities of states are of both spins, and are converged to about 5%, except beside narrow peaks and in dips. Those at the Fermi level are averaged over about 0.1 eV, so beside a steep edge they take in its tail.", "The rest of the states lies in shells that aren't named, such as most elements' outer s, or in no orbital, as between the atoms. Most metals' empty p shells aren't projected on, so their neighbours' counts and shares take in part of that weight.", "The d shell of Y is wide enough to take in part of the neighbours' states, so its weight in the filled states and at the Fermi level can be too high."], "caution": "The crystal's structure or ground state is in some doubt; see the notes after the results.", "values": {"filled_shells": {"Y 4d": {"electrons_per_atom": 2.1, "centre_eV": null, "lower_mark_eV": null, "upper_mark_eV": -1.1}, "Cu 3d": {"electrons_per_atom": 9.7, "centre_eV": -3.55, "lower_mark_eV": -4.9, "upper_mark_eV": -2.0}, "P 3p": {"electrons_per_atom": 4.0, "centre_eV": -3.84, "lower_mark_eV": -6.0, "upper_mark_eV": -1.3}}, "states_at_the_fermi_level_per_eV_per_atom": 0.046, "mean_states_per_eV_per_atom_in_ranges_from_the_fermi_level": {"−1.5 to 0 eV": 0.34, "−0.3 to 0 eV": 0.048, "0 to 0.3 eV": 0.1, "0 to 1.5 eV": 0.3}, "shares_at_the_fermi_level_percent": {"Y 4d": 42, "P 3p": 36, "Cu 3d": 13, "the rest": 9}, "states_at_the_fermi_level_per_eV_per_atom_of_its_element": {"Y 4d": 0.067, "Cu 3d": 0.021, "P 3p": 0.039}}, "structure": {"cell": {"a": 14.499, "b": 3.943, "c": 10.877, "beta": 126.15}, "sites": [["Y", "4i", 0.1071, 0, 0.4422], ["Y", "4i", 0.2375, 0, 0.8422], ["Cu", "4i", 0.0858, 0, 0.1511], ["Cu", "4i", 0.4529, 0, 0.1816], ["P", "4i", 0.1133, 0, 0.9619], ["P", "4i", 0.3414, 0, 0.6927], ["P", "4i", 0.4242, 0, 0.3767]], "relaxed_in": "r²SCAN", "starting_structure": "a calculated one from the Alexandria database"}, "ground_state": {"method": "r²SCAN", "program": "our DFT code", "energy_above_hull_meV_per_atom": 35, "magnetic_order": "none"}, "notes_on_the_results": {"notes": ["Part of Y 4d lies far down, among the s bands, which pull its lower mark down to −9.7 eV, and can pull its centre too, which comes out at −3.70 eV, so neither is given as a value.", "Within 1.5 eV of the Fermi level the density of states, per eV and atom and averaged over about 0.1 eV, is highest (0.73) at −1.25 eV. Within 1.5 eV of the Fermi level it is lowest (0.039) at −0.05 eV.", "The remaining notes are on the crystal's structure and ground state.", "The ground state's bands, in r²SCAN, touch or overlap only slightly, and that functional can close a real gap."]}, "run_times": {"this_property": ["Our DFT code, r²SCAN single point with density of states (14 atoms, 10×10×10 k-mesh, 18×18×18 k-mesh for the density of states): 9.3 min on 16 vCPUs (AMD EPYC)."]}}